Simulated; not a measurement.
{"formula": "Rb2KHgF5", "space_group": "Immm", "property": "relaxed structure and formation energy", "method": {"name": "r²SCAN", "program": "dft", "known_error": "On oxides and halides in our tests, it missed measured formation enthalpies by 0.07 eV per atom and volumes by 1% on average. Its competing phases and elements may have used any of our builds. Put on one zero, their energies agreed within 0.13 meV per atom in nine of ten, but about one magnetic run in fifty ended in another state."}, "notes": ["A learned potential took the relaxation's first steps, and DFT finished it. No distortion of lower symmetry was looked for, except any that an order of spins or orbitals brings, so the crystal may be unstable against one.", "The values with spin–orbit coupling rest on a further run, with no atom moved. All the others leave it out.", "The hull is built from a list of measured and predicted phases of these elements, in the same method. Most of those were relaxed by a learned potential and then loosely by DFT, which in a few left the potential's cell as it was.", "A label such as F1 counts that element's sites, in the structure's order.", "The formation energy is relative to bcc Rb, bcc K, solid Hg and F₂ molecules.", "Our list of phases has no other structure of this formula, so none was compared.", "The gap of a halide in r²SCAN is typically 25 to 35% too narrow, by our tests.", "With spin–orbit coupling a gap in r²SCAN is usually too narrow, so it needn't be nearer the real one than the gap without."], "structure": {"cell": {"a": 4.444, "b": 6.306, "c": 13.357}, "sites": [["Rb", "4i", 0, 0, 0.2907], ["K", "2b", 0, 0.5, 0.5], ["Hg", "2d", 0.5, 0, 0.5], ["F", "2c", 0.5, 0.5, 0], ["F", "8l", 0, 0.2495, 0.1257]], "relaxed_in": "r²SCAN", "before_relaxation": {"source": "a calculated one from the Alexandria database", "space_group": "Immm", "cell": {"a": 4.537, "b": 6.466, "c": 13.508}, "sites": [["Rb", "4i", 0, 0, 0.2898], ["K", "2b", 0, 0.5, 0.5], ["Hg", "2d", 0.5, 0, 0.5], ["F", "2c", 0.5, 0.5, 0], ["F", "8l", 0, 0.2516, 0.1266]]}}, "values": {"formation_energy_eV_per_atom": -2.443, "energy_above_hull_meV_per_atom": 64, "cohesive_energy_eV_per_atom": 3.24, "band_gap_eV": 2.87, "gap_is_direct": false, "least_direct_gap_eV": 3.32, "density_g_per_cm3": 4.49, "volume_Å3_per_atom": 20.8, "magnetic_order": "none", "formation_energy_with_spin_orbit_eV_per_atom": -2.437, "band_gap_with_spin_orbit_eV": 2.76, "least_direct_gap_with_spin_orbit_eV": 3.23, "dimensions_of_bonding": 3, "is_polar": false, "nearest_neighbours_Å": {"Hg–F": 2.22, "Rb–F": 2.71, "K–F": 3.15}, "neighbours": {"Rb": "7 F (2 at 2.71, 1 at 2.80 and 4 at 2.95 Å)", "K": "10 F (2 at 3.15 and 8 at 3.20 Å)", "Hg": "6 F (2 at 2.22 and 4 at 2.31 Å) [HgF₆ octahedron, angles 86 to 94°]", "F1": "2 Hg at 2.22 Å (180° apart), 2 Rb at 2.80 Å and 2 K at 3.15 Å", "F2": "1 Hg at 2.31 Å, 3 Rb (1 at 2.71 and 2 at 2.95 Å) and 2 K at 3.20 Å"}, "shortest_distances_of_other_pairs_Å": {"Rb–Hg": 3.57, "K–Hg": 3.86}, "lowest_mixture_of_other_formulas": [{"formula": "Rb4HgF6", "space_group": "R-3c", "share_of_atoms": 0.611, "formation_energy_eV_per_atom": -2.569, "structure_is_from": "Alexandria"}, {"formula": "K2HgF4", "space_group": "Pbam", "share_of_atoms": 0.389, "formation_energy_eV_per_atom": -2.409, "structure_is_by_analogy": true}], "energy_above_that_mixture_meV_per_atom": 64}, "notes_on_the_results": {"notes": ["Through its 6 F, Hg shares corners with 2 Hg (Hg–F–Hg 180°). That count leaves out Rb and K.", "No moments survive from a start with parallel spins.", "The band gap is indirect, from the zone-boundary point k = (0.5, 0.5, 0) to Γ. The least direct gap lies at Γ. Here k is in the reciprocal axes of the conventional cell."]}, "run_times": {"relaxation_and_ground_state": ["The learned potential PET-MAD, first guess at the structure, which DFT may not use (9 atoms): 18 s on 4 vCPUs (Intel Xeon).", "r²SCAN single point, 3 runs (9 atoms): from 4 s (48 k-points) to 12 s (192 k-points) on 4 vCPUs, summing to 27 s.", "r²SCAN relaxation (9 atoms, 48 k-points, 4 steps): 16 s on 4 vCPUs (Intel Xeon).", "r²SCAN single point with band energies, 2 runs (9 atoms, 48 k-points): 9 s (bands at 18 k-points) and 23 s (bands at 78 k-points) on 4 vCPUs (Intel Xeon).", "r²SCAN+SOC single point with band energies (9 atoms, 48 k-points, bands at 10 k-points): 18 s on 4 vCPUs (Intel Xeon).", "r²SCAN+SOC single point with band energies (9 atoms, 48 k-points, with a search for the band edges over many further k-points): 10 s on 16 vCPUs (Intel Xeon).", "Together these used 10 vCPU-minutes."]}}